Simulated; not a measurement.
{"formula": "CaCuSn", "space_group": "P-6m2", "property": "Mössbauer parameters", "of": {"nucleus": "119Sn"}, "method": {"name": "r²SCAN", "program": "dft", "known_error": "In our tests its isomer shifts missed 27 measured ones by 0.12 mm/s on average, and its splittings were typically a quarter off, and too large for tin(II)."}, "notes": ["The parameters are for atoms at rest. Velocities are for the γ ray of 23.87 keV. The splitting has the sign of eQVzz, for the excited level's tabulated quadrupole moment Q of −132 mb (Stone, IAEA, INDC(NDS)-0833, 2021).", "The isomer shift is against CaSnO₃ or SnO₂, from the density at the nucleus by a straight line that is fitted to the measured shifts of 27 sites. How well it ranks similar crystals hasn't been tested.", "Spin–orbit coupling is left out, which can move the gradients at and beside Sn. In our tests it moved some heavy elements' by next to nothing, and Bi's in Bi₂Se₃ by over half."], "caution": "The crystal's structure or ground state is in some doubt; see the notes after the results.", "values": {"sites": {"Sn": {"isomer_shift_mm_per_s": 1.88, "quadrupole_splitting_mm_per_s": -1.85, "Vzz_1e21_V_per_m2": 22.3, "asymmetry": 0, "Vzz_axis": "along c"}}}, "structure": {"cell": {"a": 4.578, "c": 3.745}, "sites": [["Ca", "1a", 0, 0, 0], ["Cu", "1d", "1/3", "2/3", 0.5], ["Sn", "1f", "2/3", "1/3", 0.5]], "relaxed_in": "r²SCAN", "starting_structure": "a calculated one from the Alexandria database"}, "ground_state": {"method": "r²SCAN", "program": "dft", "energy_above_hull_meV_per_atom": 29, "magnetic_order": "none"}, "notes_on_the_results": {"notes": ["By Löwdin's projections, Sn's valence shell holds 1.47 s and 3.41 p electrons, of which the p orbital along the axis of Vzz holds 0.97 electrons, and the two across it 1.22 each on average. These counts move charge from anions to cations, so they compare only between sites with like neighbours, and to about 0.03 electron. In our tests such counts followed large changes of a gradient, but not always those of about 10%. In a few test crystals an s electron was worth about +3.6 mm/s of shift, and a p electron −0.4.", "The remaining notes are on the crystal's structure and ground state.", "Another structure of this formula, one from the Materials Project in space group Imm2, lies 25 meV per atom below the crystal."]}, "run_times": {"this_property": ["r²SCAN single point with electric field gradients (3 atoms, 18,750 k-points): 26 s on 16 vCPUs (Intel Xeon).", "r²SCAN single point with electric field gradients (3 atoms, 7,128 k-points): 59 s on 4 vCPUs (Intel Xeon).", "r²SCAN single point (3 atoms, 4,050 k-points): 45 s on 4 vCPUs (Intel Xeon).", "Together these used 14 vCPU-minutes."]}}